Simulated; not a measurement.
{"formula": "MoRhPd", "space_group": "I4mm", "property": "Bader charges", "method": {"name": "r²SCAN, with Bader's analysis of the density", "program": "our DFT code", "known_error": "In our tests on over 100 crystals, our DFT code's and VASP's mean charges of an element differed by 0.01 e in the median, and by about 0.3 e at most, in perchlorates, where our DFT code's match a calculation with all the electrons."}, "notes": ["A Bader charge is not an oxidation state: in a salt it's usually smaller, and in an alloy it also counts how the atoms share the space.", "Our own script averages the atoms' charges, and gives any maximum of the density on a bond between two like atoms of a non-metal or metalloid to those atoms.", "Electrons between the atoms, as in an electride, count as an atom's unless the density has a maximum there."], "structure": {"cell": {"a": 2.742, "c": 11.681}, "sites": [["Mo", "2a", 0, 0, 0], ["Rh", "2a", 0, 0, 0.345], ["Pd", "2a", 0, 0, 0.669]], "relaxed_in": "r²SCAN", "starting_structure": "a calculated one from the Alexandria database"}, "values": {"mean_charges_e": {"Mo": 0.77, "Rh": -0.38, "Pd": -0.39}, "mean_basin_volumes_Å3": {"Mo": 13.2, "Rh": 15.2, "Pd": 15.6}}, "ground_state": {"method": "r²SCAN", "program": "our DFT code", "energy_above_hull_meV_per_atom": 63, "magnetic_order": "none"}, "run_times": {"this_property": ["Our DFT code, r²SCAN single point with Bader charges (3 atoms, 4,608 k-points): 20 s on 4 vCPUs (AMD EPYC)."]}}